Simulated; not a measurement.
{"formula": "Cs2PdC2", "space_group": "P-3m1", "property": "large polarons", "method": {"name": "r²SCAN, by Fröhlich's model and Feynman's solution of it, from the band masses, the Born charges and the vibrations at Γ", "program": "dft", "known_error": "In our tests on six simple semiconductors and halides, the electrons' coupling lay within 20% of the value that follows from measurements in five (listed by Devreese, arXiv:cond-mat/0004497) and was half of it in CuCl (whose measured phonon we took from memory), and holes, edges of d or f bands and compounds of Pb, Bi or Po weren't tested."}, "notes": ["Masses are in electron masses, at the polar phonons' energy from each band edge, and α is the Fröhlich coupling. The model leaves out short-range forces, which can trap a carrier whatever its α.", "The remaining notes are on the crystal's structure and ground state.", "In an intermetallic compound, boride, carbide or silicide of a transition metal, the gap in r²SCAN can be too wide as well as too narrow."], "caution": "Some of these results are doubtful; see the notes after them.", "structure": {"cell": {"a": 5.678, "c": 5.279}, "sites": [["Cs", "2d", "1/3", "2/3", 0.2758], ["Pd", "1a", 0, 0, 0], ["C", "2c", 0, 0, 0.3804]], "relaxed_in": "r²SCAN", "starting_structure": "a measured one from the Crystallography Open Database"}, "values": {"electron_frohlich_coupling": null, "electron_polaron_binding_meV": null, "electron_polaron_mass_m_e": null, "hole_frohlich_coupling": null, "hole_polaron_binding_meV": null, "hole_polaron_mass_m_e": null, "mean_longitudinal_polar_phonon_meV": null}, "ground_state": {"method": "r²SCAN", "program": "dft", "energy_above_hull_meV_per_atom": 0, "magnetic_order": "none"}, "notes_on_the_results": {"notes": ["A polar vibration is so soft that the coupling depends on small errors in the forces. The lowest polar one lies at 27 cm⁻¹, and its kinetic energy is 54% Pd, 33% Cs and 13% C. Adding (2.5 meV)² to the square of each vibration's energy changes the coupling by more than our limit of 8%.", "ε∞ is 4.81 and ε₀ is too large to be sure of, and 1/ε∞ − 1/ε₀, as a mean over directions, is 0.128. The longitudinal polar modes that screen most lie between 4 and 37 meV. One mean stands for them only roughly. Of all this, only ε∞ counts as a value.", "Electrons, at A: the conductivity mass is 0.49, and α uses ⟨√m⟩² = 0.58, over 2 bands. Summed over the polar modes, α is 3.67, and with a mean phonon of 11 meV the length √(ħ/2mω) is 24.8 Å. The polaron is bound by 41.6 meV, and its mass is 1.7. With the band's anisotropy, the coupling is taken to add to the polaron's mass as α = 4.73 would in a round band. The bands' mixing, which is left out, would make the polaron heavier. By direction and band, the masses run from about 0.22 to 1.3 or more, so one mass stands for them only roughly. Another valley at L, 0.06 eV further from the gap, is left out. None of these numbers for the electrons counts as a value, since they rest on that soft vibration.", "Holes, at L: the conductivity mass is 0.68, and α uses ⟨√m⟩² = 1.3. Summed over the polar modes, α is 5.22, and with a mean phonon of 12 meV the length √(ħ/2mω) is 16.0 Å. The polaron is bound by 65.9 meV, and its mass is 64. With the band's anisotropy, the coupling is taken to add to the polaron's mass as α = 9.69 would in a round band. By direction and band, the masses run from about 0.23 to 6.0 or more, so one mass stands for them only roughly. The polaron's mass is unsure, since at so strong a coupling it rises steeply with any error in α, and the carrier may trap itself. None of these numbers for the holes counts as a value, since they rest on that soft vibration."]}, "run_times": {"this_property": ["r²SCAN DFPT Γ-point phonons, permittivity and Born charges with their ground state (5 atoms, 5×5×5 k-mesh, 392-point k-mesh for the density and further k-points of its own for the field's response): 77 s on 4 vCPUs (Intel Xeon 6975P-C).", "r²SCAN DFPT Γ-point phonons with their ground state (5 atoms, 486 k-points): 23 s on 16 vCPUs (AMD EPYC).", "r²SCAN single point with band energies, 8 runs (5 atoms, 80 k-points): from 4 s (bands at 1 k-point) to 9 s (bands at 60 k-points) on 4 vCPUs, summing to 47 s.", "Together these used 14 vCPU-minutes."]}}